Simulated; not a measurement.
{"formula": "NiRuZnAl", "space_group": "F-43m", "property": "Bader charges", "method": {"name": "r²SCAN, with Bader's analysis of the density", "program": "our DFT code", "known_error": "In our tests on over 100 crystals, our DFT code's and VASP's mean charges of an element differed by 0.01 e in the median, and by about 0.3 e at most, in perchlorates, where our DFT code's match a calculation with all the electrons."}, "notes": ["A Bader charge is not an oxidation state: in a salt it's usually smaller, and in an alloy it also counts how the atoms share the space.", "Our own script averages the atoms' charges, and gives any maximum of the density on a bond between two like atoms of a non-metal or metalloid to those atoms.", "Electrons between the atoms, as in an electride, count as an atom's unless the density has a maximum there."], "values": {"mean_charges_e": {"Ni": -0.63, "Ru": -1.59, "Zn": 0.3, "Al": 1.91}, "mean_basin_volumes_Å3": {"Ni": 13.6, "Ru": 20.1, "Zn": 10.7, "Al": 5.7}}, "structure": {"cell": {"a": 5.848}, "sites": [["Ni", "4a", 0, 0, 0], ["Ru", "4b", 0.5, 0.5, 0.5], ["Zn", "4c", 0.25, 0.25, 0.25], ["Al", "4d", 0.75, 0.75, 0.75]], "relaxed_in": "r²SCAN", "starting_structure": "a calculated one from the Open Quantum Materials Database"}, "ground_state": {"method": "r²SCAN", "program": "our DFT code", "energy_above_hull_meV_per_atom": 62, "magnetic_order": "none"}, "run_times": {"this_property": ["Our DFT code, r²SCAN single point with Bader charges (4 atoms, 16×16×16 k-mesh): 26 s on 4 vCPUs (Intel Xeon)."]}}